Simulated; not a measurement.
{"step": "N2* → 2 N*", "covered_by": "F*, 12 in the cell, or 11.0 a nm²", "face": "Ir(211)", "about": "Part of a network of reactions for the thermal atomic layer deposition of Ir on itself. The slab was cut from the crystal at rev-vdW-DF2's lattice (a = 3.859 Å), and is 8.5 Å thick, with its lowest 50% of atoms held. It has (111) terraces three atoms wide, between (100) steps. In rev-vdW-DF2's tests of this slab with Cl, CO and an adatom, a finer k-mesh than the energies' moved an energy of adsorption by up to 0.008 eV (0.4%), a wider cell (where the site was the same) by 0.009 eV (0.5%), and more held layers by 0.02 eV (1.2%), where the percentages are of those energies' mean size.", "method": "Plane-wave PAW DFT in our DFT code. rev-vdW-DF2 made the structures and vibrations, from starts that learned potentials proposed, and r²SCAN+rVV10, optB88-vdW and RPBE are single points on those structures. optB88-vdW is close kin to rev-vdW-DF2, so their agreement shows little. RPBE has no dispersion, so it binds large fragments too weakly, to the slab and to each other. A star marks what is adsorbed. Energies are electronic, with no zero-point energy unless they say so. PET-MAD ran with D3 dispersion. The slab is Ir72, with its lowest 36 atoms held, in a cell of 1.09 nm² by 22.5 Å, with a dipole correction. Its k-mesh is 2×2 shifted for structures and 3×3 shifted for energies, which are extrapolated from a Gaussian smearing of 0.2 eV. Each energy had a search for lower electronic states. rev-vdW-DF2's also tested for a magnet, and the other methods have spin only where it found one. In a bond or a structure the slab's atoms are marked (s) and the layer's (l), and z is from the slab's highest atom under the layer alone. Atoms count as bonded within 1.22 times the sum of their covalent radii plus 0.1 Å, and hollows of different stacking aren't told apart. Wavenumbers are with the slab held still, so by the reduced mass the stretch of a bond to one of its atoms is too low, by up to about half where that atom is much the lighter. The layer is held still too, so the stretch of a heavy atom's bond to one of its light atoms can be several times too low. The layer's copies are spectators, and whatever the equation names is added to them. Every structure has that same count, which stay whole on the slab but are arranged anew, and its energy is taken against the layer alone, as its own search arranged it, which needn't be the lowest way. What is added can squeeze the spectators into the rest of a small cell, which can cost more than on a wide face at this coverage. Only a metal atom that is added, bare or in a complex, may bond to spectators, and not if one of its ligands is their like. Any other bond to one counts as another species, and so as another step. Whether such a layer would form, or last at a process's temperature, isn't tested here. Each reactant and product is at its lowest found, in a cell of its own with the whole layer.", "the_layer_alone_in_rev-vdW-DF2": {"copies_by_their_bonds": {"F to 2 Ir": 6, "F to 1 Ir": 6}}, "search": "The learned potential PET-MAD began 18 scans and 40 guesses with the bonds half made, tried tops in 64 further arrangements of the spectators, and refined the lowest. DFT tried 2 of its lowest paths, and a lower one may exist. Moves between sites, of the spectators too, are taken to be faster than the step.", "known_errors": ["Against 15 barriers of small molecules on Ru, Rh, Ir and NiAl, derived from measurements (three are those of functionals that match molecular beams, one of them RPBE), the mean absolute error was 0.41 eV (46% of the mean size) in rev-vdW-DF2, 0.50 (55%) in r²SCAN+rVV10, 0.35 (39%) in optB88-vdW and 0.16 (18%) in RPBE. On average rev-vdW-DF2 put the 7 from the gas 0.56 eV (77%) too low, the 5 splittings on the surface 0.29 eV (31%) too low and the 3 recombinations 0.28 eV (22%) too high. In rev-vdW-DF2, 29 differences between them of over 0.2 eV (0.87 on average) were 58% off, and 86% had the right sign. So rev-vdW-DF2 missed our pass mark (0.2 eV and 25%, with differences under 50% off and 85% right in sign). RPBE met it. Trends between faces are barely tested. No measured case had a halogen, a precursor or a large ligand, or was on Mo or a silicide.", "That check is of clean faces. Among spectators only two values were checked, water's binding among O on Ru and CO's barrier to burning among O on Rh (with 0.44 of a layer, against the measured 0.5), and the mean absolute error was 0.18 eV (20% of the mean size) in rev-vdW-DF2, 0.33 (37%) in r²SCAN+rVV10, 0.18 (21%) in optB88-vdW and 0.27 (30%) in RPBE. These are too few for a pass.", "A lower arrangement may exist. A fragment that is no step's reactant has seldom had such a start.", "Of 161 random states and tops on covered faces, a search twice as long from another seed found one lower by over 0.1 eV for 29 (18%), by 1.12 eV at most, and only a higher one for 25. It found one for 1 of the 2 that had none.", "In 14 random cases with no spin in the narrower cells, VASP's r²SCAN+rVV10 gave the saddles' heights over their two ends within 0.008 eV of this program's on average (1.0% of their mean size), and 0.04 eV at worst."], "outcome": "The top is a saddle that was converged on DFT's forces, with a negative curvature along its mode. DFT relaxations from its two sides gave the structures before and after it. Those could stop at 0.05 eV/Å, so either may be a shelf and no true minimum.", "top_above_the_reactants_eV": {"covered": {"rev-vdW-DF2": 2.09, "r²SCAN+rVV10": 2.05, "optB88-vdW": 2.3, "RPBE": 2.61, "range": "0.56 eV, 25% of their mean size (0.25 eV without RPBE)"}, "clean": {"rev-vdW-DF2": 1.5, "r²SCAN+rVV10": 1.5, "optB88-vdW": 1.63, "RPBE": 2.02}}, "top_above_the_free_molecule_eV": {"covered": {"rev-vdW-DF2": 1.95, "r²SCAN+rVV10": 1.65, "optB88-vdW": 2.16, "RPBE": 3.25, "range": "1.60 eV, 71% of their mean size (0.51 eV without RPBE)", "signs": "agree"}, "clean": {"rev-vdW-DF2": 0.51, "r²SCAN+rVV10": 0.36, "optB88-vdW": 0.67, "RPBE": 1.4}}, "top_above_the_products_eV": {"covered": {"rev-vdW-DF2": 0.35, "r²SCAN+rVV10": 0.24, "optB88-vdW": 0.45, "RPBE": 0.62, "range": "0.38 eV, 92% of their mean size (0.21 eV without RPBE)"}, "clean": {"rev-vdW-DF2": 1.8, "r²SCAN+rVV10": 1.9, "optB88-vdW": 1.87, "RPBE": 2.07}}, "reaction_energy_eV": {"covered": {"rev-vdW-DF2": 1.74, "r²SCAN+rVV10": 1.81, "optB88-vdW": 1.85, "RPBE": 1.99, "range": "0.25 eV, 14% of their mean size (0.11 eV without RPBE)", "signs": "agree"}, "clean": {"rev-vdW-DF2": -0.3, "r²SCAN+rVV10": -0.4, "optB88-vdW": -0.25, "RPBE": -0.05}}, "rise_of_the_top_from_the_clean_face_eV": {"rev-vdW-DF2": 1.43, "r²SCAN+rVV10": 1.29, "optB88-vdW": 1.48, "RPBE": 1.86, "range": "0.57 eV, 38% of their mean size (0.19 eV without RPBE)", "signs": "agree"}, "rates": {"about": "By transition-state theory, at kT/h over the highest in free energy of the top and the two sides, with no tunnelling, diffusion or count of equivalent paths. Where two fragments meet, a constant is per site, and is to be multiplied by both coverages. The adsorbate's atoms vibrate harmonically on a rigid slab, with imaginary modes and those under 50 cm⁻¹ raised to that, which understates the entropy of what is loosely bound. They leave out the layer's own vibrations and the entropy of its arrangements.", "°C": [200, 300, 400], "forward": {"rev-vdW-DF2_zero_point_change_to_the_top_eV": -0.06, "rev-vdW-DF2_prefactor_over_the_top_at_300_°C_per_s": "7.7e+11", "log10_rate_constant_per_s": {"rev-vdW-DF2": [-9.7, -6.0, -3.3], "r²SCAN+rVV10": [-9.3, -5.6, -3.0], "optB88-vdW": [-11.9, -7.8, -4.9], "RPBE": [-15.3, -10.6, -7.3], "range": [6.0, 5.0, 4.3], "range_without_RPBE": [2.6, 2.2, 1.9]}}, "backward": {"rev-vdW-DF2_zero_point_change_to_the_top_eV": -0.02, "rev-vdW-DF2_prefactor_over_the_top_at_300_°C_per_s": "2.6e+12", "log10_rate_constant_per_s": {"rev-vdW-DF2": [8.8, 9.5, 9.9], "r²SCAN+rVV10": [10.0, 10.4, 10.7], "optB88-vdW": [7.8, 8.6, 9.2], "RPBE": [5.9, 7.1, 7.9], "range": [4.1, 3.3, 2.8], "range_without_RPBE": [2.2, 1.8, 1.5]}}, "from_the_gas": {"about": "Of an ideal gas that is trapped at every collision, and then either leaves or takes this step, on 15 sites a nm². It assumes a free way to where the path begins, which may be a ready hole in the layer, so the real chance may be orders of magnitude lower.", "collisions_per_site_and_s_at_10_Pa": [15000.0, 14000.0, 13000.0], "log10_chance_per_collision_if_the_way_in_is_free": {"rev-vdW-DF2": [-24.7, -21.0, -18.4], "r²SCAN+rVV10": [-21.6, -18.4, -16.2], "optB88-vdW": [-26.9, -22.9, -20.0], "RPBE": [-38.6, -32.6, -28.2], "range": [17.0, 14.2, 12.0], "range_without_RPBE": [5.3, 4.5, 3.8]}}}, "in_rev-vdW-DF2": {"apart": {"N2*": "N to 1 Ir", "N*": "N to 2 Ir"}, "along_the_path": {"before": {"eV_against_the_top_on_the_structures_mesh": -0.57, "parting_N1–N2_Å": 1.31, "bonded": "N to 2 Ir; N to 3 Ir"}, "top": {"eV_against_the_top_on_the_structures_mesh": 0.0, "parting_N1–N2_Å": 1.87, "bonded": "N to 2 Ir; N to 3 Ir"}, "after": {"eV_against_the_top_on_the_structures_mesh": -0.33, "parting_N1–N2_Å": 2.73, "bonded": "N to 2 Ir; N to 3 Ir"}}, "at_the_top": {"bonds_to_the_slab_Å": {"N1–Ir(s)": [1.92, 1.93], "N2–Ir(s)": [1.97, 2.0, 2.02]}, "bader_charge_e": -1.06, "bader_charges_e": {"N1": -0.45, "N2": -0.61}, "work_function_eV": {"the_layer_alone": 7.52, "with_it": 7.58}, "wavenumbers_cm-1": "348i 451 472 494 527 605", "to_the_nearest_spectators_Å": ["N1–F(l) 2.98", "N1–F(l) 3.02", "N2–F(l) 3.11"], "structure_Å": "N1 0.00 0.00 0.93; N2 0.98 1.20 -0.11; Ir(s) -1.68 0.12 0.01; Ir(s) 0.40 -1.65 0.02; Ir(s) 1.81 0.02 -1.49; Ir(s) -0.35 1.78 -1.51; Ir(s) 2.14 2.64 -0.77; F(l) 1.25 -2.60 1.68; F(l) -2.75 1.02 1.66; F(l) -0.42 3.73 1.02"}}, "notes": ["In RPBE the reactant lies above the free molecule at this structure, so barriers and rates from that state mean little there."], "run_times": ["a search for a fragment's layers with the learned potential PET-MAD (98 atoms): 3,313 s on 16 vCPUs (AMD EPYC).", "anneals by molecular dynamics, and relaxations with a learned potential, and not DFT (84 atoms): 93 s on one shared H100.", "relaxations with a learned potential, and not DFT (84 atoms): 2 s on one shared H100.", "rev-vdW-DF2 relaxation of a slab in our DFT code, 5 runs (84 atoms): 53 to 101 s each on 16 vCPUs (AMD EPYC).", "rev-vdW-DF2 single point on a slab in our DFT code, with a search for lower electronic states, 4 runs (84 to 86 atoms): 34 to 747 s each on 16 vCPUs (AMD EPYC).", "a search for a fragment's poses with the learned potential PET-MAD (74 atoms): 166 s on 16 vCPUs (AMD EPYC).", "a search for a step's saddles with the learned potential PET-MAD, 2 runs (74 to 86 atoms): 634 to 1,033 s each on 16 vCPUs (AMD EPYC).", "a search for a fragment's poses among spectators with the learned potential PET-MAD (86 atoms): 263 s on 16 vCPUs (AMD EPYC).", "rev-vdW-DF2 search for a saddle and its ends in our DFT code, with the learned potential PET-MAD choosing the steps (86 atoms): 600 s on 16 vCPUs (AMD EPYC).", "r²SCAN+rVV10 single point on a slab in our DFT code, with a search for lower electronic states, 2 runs (84 to 86 atoms): 159 to 189 s each on 16 vCPUs (AMD EPYC, Intel Xeon).", "optB88-vdW single point on a slab in our DFT code, with a search for lower electronic states, 2 runs (84 to 86 atoms): 75 to 99 s each on 16 vCPUs (Intel Xeon).", "RPBE single point on a slab in our DFT code, with a search for lower electronic states, 2 runs (84 to 86 atoms): 36 to 131 s each on 16 vCPUs (AMD EPYC).", "rev-vdW-DF2 force constants of an adsorbate by finite differences in our DFT code (86 atoms): 350 s on 16 vCPUs (AMD EPYC)."]}